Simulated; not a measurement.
{"formula": "Li2Pt3B", "space_group": "P4_332", "property": "sound speeds, the Debye temperature, and rough estimates of the thermal conductivity", "method": {"name": "Christoffel's equation for sound, starting from the crystal as relaxed in vdW-DF3-opt2", "program": "VASP 6.6.1", "in_general": "The elastic constants, from strained cells in the ground state's own method, give the speeds and the Debye temperature. Cahill's model gives the conductivity of a glass, and Slack's formula a rough one for the crystal, with no scattering calculated and the anharmonicity guessed from Poisson's ratio. In our test on 51 measured crystals, with r²SCAN's elastic constants, Slack's was typically off by a factor of 2.6, either way. The ground state's own program gives the stresses. Our own scripts fit the elastic constants to them, and apply the published formulas."}, "values": {"longitudinal_sound_speed_of_a_polycrystal_in_km/s": null, "shear_sound_speed_of_a_polycrystal_in_km/s": null, "Debye_mean_of_the_sound_speeds_in_km/s": null, "highest_sound_speed_in_any_direction_in_km/s": null, "lowest_sound_speed_in_any_direction_in_km/s": null, "acoustic_impedance_of_a_polycrystal_in_MRayl": null, "Debye_temperature_from_the_elastic_constants_in_K": null, "least_lattice_thermal_conductivity_at_300_K_by_Cahill's_model_in_W/(m_K)": null, "lattice_thermal_conductivity_at_300_K_by_Slack's_formula_in_W/(m_K)": null}, "structure": {"cell": {"a": 6.798}, "sites": [["Li", "8c", 0.4463, 0.4463, 0.4463], ["Pt", "12d", 0.125, 0.6891, 0.5609], ["B", "4a", 0.125, 0.125, 0.125]], "relaxed_in": "vdW-DF3-opt2", "starting_structure": "a measured one from the Crystallography Open Database"}, "notes_on_the_results": {"notes": ["Sound, from the elastic constants by VASP's vdW-DF3-opt2: not settled. Two cells with opposite strains lie on average 6.85 meV per atom lower than they would if their stress were linear in the strain, so the stresses give no reliable elastic constants. That happens where a strain of that size tips the atoms towards another arrangement."]}, "run_times": {"this_calculation": ["The learned potential PET-OMat, finite-difference Hessian to precondition DFT's relaxation, 3 runs (24 atoms): 9 to 12 s each on 4 vCPUs, summing to 32 s.", "VASP, vdW-DF3-opt2 relaxation in a fixed cell for the elastic constants, 3 runs (24 atoms, 9×9×9 k-mesh): from 4.5 min (2 steps) to 72 min (10 steps) on 32 vCPUs (AMD EPYC), summing to 2.1 h.", "VASP, vdW-DF3-opt2 single point for the elastic constants (24 atoms, 9×9×9 k-mesh): 2.8 min on 32 vCPUs (AMD EPYC).", "Together these used 70 vCPU-hours."]}}